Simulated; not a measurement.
{"formula": "Mg4RuPtSi2", "space_group": "P-6m2", "property": "band gap", "method": {"name": "HSE06, without phonons or spin–orbit coupling", "program": "dft", "known_error": "In our tests HSE06 closed several narrow gaps, of up to 0.3 eV, and an optical one of 0.75 eV. A zero can also be false where the real crystal has a lower symmetry."}, "structure": {"cell": {"a": 4.189, "c": 8.893}, "sites": [["Mg", "2g", 0, 0, 0.3319], ["Mg", "2h", "1/3", "2/3", 0.1623], ["Ru", "1a", 0, 0, 0], ["Pt", "1d", "1/3", "2/3", 0.5], ["Si", "1e", "2/3", "1/3", 0], ["Si", "1f", "2/3", "1/3", 0.5]], "relaxed_in": "r²SCAN", "starting_structure": "a calculated one from the Open Quantum Materials Database"}, "values": {"band_gap_eV": 0.0, "band_gap_with_spin_orbit_eV": null}, "ground_state": {"method": "r²SCAN", "program": "dft", "energy_above_hull_meV_per_atom": 8, "band_gap_eV": 0.0, "band_gap_with_spin_orbit_eV": 0.0, "magnetic_order": "none"}, "notes_on_the_results": {"notes": ["HSE06 with spin–orbit coupling wasn't run, since so plain a metal would have no gap with it either."]}, "run_times": {"this_property": ["HSE06 single point with band energies (8 atoms, 147 k-points, bands at 10 k-points): 48 s on 16 vCPUs (AMD EPYC)."]}}